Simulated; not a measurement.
{"series": "The residual resistivity of amorphous Y–Al", "what_changes": "the share of Al", "about": "These values are gathered from the members' own records, and the series may have further members that aren't given here. A pair of members is compared in the methods that have both. The methods disagree on it if two put it in opposite orders, each by more than any stated margin, and it's otherwise too close to tell if one is within that margin. Signs are counted likewise. A percentage is null where the mean size is within the margin. Agreement between methods doesn't show that they're right.", "quantities": [{"quantity": "the residual resistivity, in µΩ·cm", "methods_and_checks": ["The Kubo–Greenwood formula on plane-wave DFT in VASP, with our own extrapolation from an added scattering rate η to none, in three glasses of about 140 atoms that a learned potential quenched, with their atoms at rest after relaxations by a learned potential and then PBEsol. The cells' scatter leaves a value unsure by several per cent or more, in all the methods alike, so close members' order is unsure. We haven't tested the size of the glass's cell, or the speed of its quench. This method missed its lab check on glasses. r²SCAN (or PBEsol, for one with moments) was off by a factor of 1.5 on average, where our limit for passing is 1.35, against the measured resistivities of 14 amorphous alloys of transition metals with Si, Al or N. It was too low for 12 of them, and sevenfold too low for the richest in Si. It also put two of Ti with Si in the wrong order, among three pairs that differ only in composition. All were of two elements, only one had N, and none had Cu, Ru, Rh, Ir, B, C, O or two transition metals."], "members": [{"member": "50.0 at.% Al", "note": "Even the perfect crystal changed its shape by 3% as it relaxed, from the one that another functional gave, and so may no longer have the named structure.", "r²SCAN": 211.0, "PBEsol": 195.0, "LDA": 194.0}, {"member": "66.7 at.% Al", "r²SCAN": 174.0, "PBEsol": 167.0, "LDA": 168.0}, {"member": "75.0 at.% Al", "r²SCAN": 130.0, "PBEsol": 127.0, "LDA": 127.0}], "agreement": {"margin": 10.0, "all methods": {"on_each_member's_sign": {"agree": 3, "disagree": 0}, "on_each_pair's_order": {"agree": 3, "disagree": 0}}, "PBEsol against r²SCAN": {"on_each_member's_sign": {"agree": 3, "disagree": 0}, "on_each_pair's_order": {"agree": 3, "disagree": 0}, "mean_difference": -8.67, "mean_absolute_difference_as_percent_of_the_mean_size": 5.0, "mean_absolute_difference_in_changes_between_members_as_percent_of_their_mean_size": 16.0}, "LDA against r²SCAN": {"on_each_member's_sign": {"agree": 3, "disagree": 0}, "on_each_pair's_order": {"agree": 3, "disagree": 0}, "mean_difference": -8.67, "mean_absolute_difference_as_percent_of_the_mean_size": 5.0, "mean_absolute_difference_in_changes_between_members_as_percent_of_their_mean_size": 17.3}}}]}